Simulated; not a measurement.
{"formula": "W2Ru5ZnB2", "space_group": "P4/mbm", "property": "plasma frequency and Fermi velocity", "method": {"name": "r²SCAN", "program": "The DFT code and BoltzTraP2 26.3.1", "known_error": "In our tests on 28 metals, its plasma frequencies missed the measured ones by 13% in the median and were mostly too high, most of all in the magnets Fe and FeSn, at 1.7 and 2.6 times the measured."}, "notes": ["BoltzTraP2 interpolated the bands from 230 irreducible k-points. The sums over the Fermi surface are at 300 K, without spin–orbit coupling. The plasma frequency is Drude's, unscreened. All electrons are taken to have one mean free path λ, which isn't calculated. Correlations that make electrons heavier are left out."], "caution": "Some of these results are doubtful; see the notes after them.", "values": {"plasma_frequency_eV": 3.8, "rms_fermi_velocity_1e5_m_per_s": 4.54, "resistivity_times_mean_free_path_1e-16_ohm_m2": 16.3, "lowest_plasma_frequency_eV": 1.74, "highest_plasma_frequency_eV": 6.1, "resistivity_times_mean_free_path_along_best_axis_1e-16_ohm_m2": 6.8, "resistivity_times_mean_free_path_along_worst_axis_1e-16_ohm_m2": 53.6}, "structure": {"cell": {"a": 9.235, "c": 2.896}, "sites": [["W", "4g", 0.1785, 0.6785, 0], ["Ru", "2c", 0, 0.5, 0.5], ["Ru", "8j", 0.0684, 0.2166, 0.5], ["Zn", "2a", 0, 0, 0], ["B", "4g", 0.3738, 0.8738, 0]], "relaxed_in": "r²SCAN", "starting_structure": "a calculated one from the Alexandria database"}, "ground_state": {"method": "r²SCAN", "program": "dft", "energy_above_hull_meV_per_atom": 0, "magnetic_order": "none"}, "notes_on_the_results": {"notes": ["The plasma frequency is 1.74 eV in the ab plane and 6.10 along c, with a root mean square of 3.80. On their own k-mesh, these sums have 0.33 states per eV and atom at the Fermi level.", "The resistivity times λ is 53.6 × 10⁻¹⁶ Ω m² in the ab plane and 6.80 along c, with a harmonic mean of 16.3.", "Its free electrons move almost only along one direction. Such a metal often opens a gap by a Peierls distortion, which needs a larger cell or less symmetry than the relaxation allows."]}, "run_times": {"this_property": ["r²SCAN single point with band energies, 5 runs (20 atoms, 162 k-points): from 6 s (bands at 45 k-points) to 37 s (bands at 320 k-points) on 16 vCPUs (AMD EPYC), summing to 1.9 min.", "BoltzTraP2, band interpolation and Boltzmann transport, 3 runs (20 atoms, 14 bands): from 3 s (45 irreducible k-points) to 5 s (230 irreducible k-points) on 4 vCPUs (AMD EPYC), summing to 11 s.", "Together these used 30 vCPU-minutes."]}}